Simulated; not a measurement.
{"formula": "Na8GeAs4", "space_group": "Fd-3m", "property": "point defect", "of": {"defect": "As vacancy"}, "method": {"name": "DD-RSH-CAM supercell at one k-point, with the atoms held where r²SCAN left them after a search in PBEsol, and corrected for its size", "program": "VASP 6.6.1, with our DFT code for the band gap and the permittivities, our DFT code for the step to the valence-band top, and pydefect 0.10.1 for the correction", "known_error": "Seven anion vacancies' levels were 0.2 eV from measured ones on average. Any check of this hybrid's levels against measurement, here or in the notes, used r²SCAN's step from the supercell's highest filled level to the valence-band top. None was repeated with the hybrid's own step, which is used here. That step is calculated in our DFT code, and is taken to be the same in VASP."}, "notes": ["Charges from +3 to −3 were calculated, in a supercell of 52 atoms whose images lie 9.7 Å apart. There, at one mean-value k-point, away from Γ, VASP relaxed 21 defect structures with PBEsol, and then, with r²SCAN, the best at each charge that the defect held. A relaxation stops, often at its first step in the second functional, once it is predicted to gain under 4 meV more in the first or 8 meV in the second, and that gain is counted. One that runs out of steps may have up to 50 meV left. The size correction (after Kumagai and Oba) uses a static permittivity of 10.3, from our DFT code's perturbation theory with r²SCAN. That functional gives this crystal a direct gap of only 0.44 eV, so the permittivity is a rough one, from a coarse k-mesh that avoids the points of high symmetry."], "caution": "Some of these results are doubtful; see the notes after them.", "values": {"host_band_gap_eV": 1.04, "stable_charges": [3, 2, 1, 0], "transition_levels": [{"charges": "+3/+2", "above_valence_band_eV": 0.09, "below_conduction_band_eV": 0.95}, {"charges": "+2/+1", "above_valence_band_eV": 0.37, "below_conduction_band_eV": 0.67}, {"charges": "+1/0", "above_valence_band_eV": null, "below_conduction_band_eV": null}]}, "structure": {"origin_choice": 2, "cell": {"a": 13.732}, "sites": [["Na", "16c", 0, 0, 0], ["Na", "48f", 0.3986, 0.125, 0.125], ["Ge", "8a", 0.125, 0.125, 0.125], ["As", "32e", 0.2304, 0.2304, 0.2304]], "relaxed_in": "r²SCAN", "starting_structure": "a guess, made by putting other elements into another crystal's structure, and relaxing or resizing it with learned potentials"}, "ground_state": {"method": "r²SCAN", "program": "our DFT code", "energy_above_hull_meV_per_atom": 0, "magnetic_order": "none"}, "notes_on_the_results": {"notes": ["Those differ slightly, which adds to the error of any difference between the runs, and can by itself fail a check.", "VASP then ran DD-RSH-CAM on four of the defect's structures and on the perfect cell, with the atoms held. Those are the states that were stable in r²SCAN or might become so, and the hybrid hasn't tested any other charge. The valence-band top is the perfect cell's highest level, moved by DD-RSH-CAM's own step from its k-point to the true top, and the gap of 1.0 eV is DD-RSH-CAM's by our DFT code. The step from the perfect cell's highest filled level to the valence-band top is 0.09 eV, by two DD-RSH-CAM runs in our DFT code on r²SCAN's structures: the perfect supercell at its one k-point, and the crystal's own cell on a k-mesh. Having only one k-point shifts that level, usually downwards through the exact exchange, and counting the step from it cancels that error. DD-RSH-CAM's share of exact exchange falls from 100% at short range to 14% at long range, which is the inverse of the crystal's electronic permittivity, and is half way between at 0.5 Å.", "A carrier that is widely spread in r²SCAN isn't shown to be localised in the hybrid. In so small a cell its exchange with itself and the size correction then make its level too deep, so that isn't settled.", "As the Fermi level rises through the gap, the defect's charge goes from +3 to +2, then +1, then 0. (+3/+2) lies 0.09 eV above the valence-band top and 0.95 eV below the conduction-band bottom. (+2/+1) lies 0.37 eV above the valence-band top and 0.67 eV below the conduction-band bottom. (+1/0) isn't settled, and came out 0.94 eV above the valence-band top and 0.10 eV below the conduction-band bottom. No negative state was found to be stable in the gap.", "Counting from the valence-band top, the study from r²SCAN's energies, in HSE06's gap of 0.7 eV, has (+2/+1) at 0.13 eV; (+1/0) shallow, about 0.021 eV from the conduction-band bottom by a hydrogen-like model. That puts (+2/+1) 0.57 eV below HSE06's conduction-band bottom.", "At a charge of +3, its nearest Ge (at first 2.51 Å away) moves about 0.4 Å outwards, and its 3 nearest Na (at first 3.03 Å away) move about 0.25 Å outwards. At a charge of +2, with one unpaired electron and 79% of the atoms' spin on one Ge and three As, its nearest Ge (at first 2.51 Å away) moves about 0.05 Å outwards, and its 3 nearest Na (at first 3.03 Å away) move about 0.2 Å outwards. At a charge of +1, its nearest Ge (at first 2.51 Å away) moves about 0.2 Å inwards, and its 3 nearest Na (at first 3.03 Å away) move about 0.15 Å outwards. At a charge of 0, with one unpaired electron and 60% of the atoms' spin on two Ge, two As and three Na, its nearest Ge (at first 2.51 Å away) moves about 0.2 Å inwards, and its 3 nearest Na (at first 3.03 Å away) move about 0.05 Å outwards.", "That near the valence-band top, and at so high a charge, (+3/+2) may not lie in the gap at all, given the error of the correction for the cell's size.", "The remaining notes are on the crystal's structure and ground state.", "In r²SCAN, a gap as narrow as this crystal's is often half the real one, or less."]}, "run_times": {"this_property": ["Our DFT code, r²SCAN DFPT permittivity and Born charges with their ground state (26 atoms, 4×4×4 k-mesh, 5×5×5 k-mesh for the density and further k-points of its own for the field's response): 2.0 min on 16 vCPUs (Intel Xeon).", "Our DFT code, RPA@r²SCAN dielectric matrix at one q-point with its ground state (26 atoms, 1 k-point, 2,701 empty bands, 100 eV screening cutoff): 2.5 min on 16 vCPUs (Intel Xeon).", "Our DFT code, DD-RSH-CAM single point (26 atoms, 3×3×3 k-mesh): 3.0 min on 16 vCPUs (Intel Xeon).", "Our DFT code, DD-RSH-CAM's screened stand-in single point with band energies (26 atoms, 3×3×3 k-mesh, bands at 1 k-point): 1.7 min on 32 vCPUs (Intel Xeon).", "Our DFT code, r²SCAN single point (26 atoms, 16 k-points): 12 s on 4 vCPUs (Intel Xeon).", "Our DFT code, HSE06 single point with band energies (26 atoms, 3×3×3 k-mesh, bands at 1 k-point): 44 s on 32 vCPUs (AMD EPYC).", "Our DFT code, r²SCAN single point with band energies (26 atoms, 3×3×3 k-mesh, bands at 4 k-points): 25 s on 4 vCPUs (Intel Xeon).", "Our DFT code, r²SCAN DFPT permittivity and Born charges with their ground state (26 atoms, 16 k-points): 5.1 min on 16 vCPUs (AMD EPYC).", "Our DFT code, r²SCAN DFPT Γ-point phonons with their ground state (26 atoms, 16 k-points): 27 min on 16 vCPUs (Intel Xeon).", "pydefect, finite-size charge corrections, 29 runs: 2 to 3 s each on 4 vCPUs, summing to 66 s.", "Our DFT code, DD-RSH-CAM single point of the perfect supercell for the step to the valence-band top (52 atoms, 1 k-point): 11 s on 16 vCPUs (Intel Xeon).", "Our DFT code, DD-RSH-CAM single point with band edges for the step to the valence-band top (26 atoms, 64 k-points): 51 s on 16 vCPUs (Intel Xeon).", "Its runs, timed or not, include those on the perfect crystal, and the semilocal search for the defect's structures."]}}